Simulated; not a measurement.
{"formula": "K2PrBr5", "space_group": "Pnma", "property": "electric field gradients and quadrupole couplings", "method": {"name": "r²SCAN+rVV10", "program": "our DFT code", "known_error": "In our tests on 74 crystals, 83 quadrupole couplings of various elements lay typically 10% from the measured ones, and within 25% four times in five, though small ones can be far off."}, "notes": ["The gradients are for atoms at rest. Vzz is the tensor's principal value of largest size. A coupling is the size of eQVzz/h, for the isotope's tabulated quadrupole moment Q (Stone, IAEA, INDC(NDS)-0833, 2021). A site's number counts its element's sites in the structure's order.", "Any hyperfine field from the 4f moments of Pr is left out.", "The remaining notes are on the crystal's structure and ground state.", "Pr is calculated as trivalent, with its 4f electrons held in the core, so their moment and levels are left out. Its PAW file is pslibrary's, regenerated with an added f projector that was set by agreement with VASP.", "The gap in r²SCAN+rVV10 is usually too narrow, but the 4f levels that are left out, above all Pr's and Tb's, can really lie inside a wide gap, and make the real one narrower still."], "caution": "Some of these results are doubtful; see the notes after them.", "structure": {"cell": {"a": 13.174, "b": 9.166, "c": 8.355}, "sites": [["K", "8d", 0.172, 0.0054, 0.0572], ["Pr", "4c", 0.0074, 0.25, 0.5816], ["Br", "4c", 0.0053, 0.25, 0.9378], ["Br", "4c", 0.1855, 0.25, 0.3684], ["Br", "4c", 0.2886, 0.25, 0.8345], ["Br", "8d", 0.0787, 0.5464, 0.6721]], "relaxed_in": "r²SCAN+rVV10", "starting_structure": "a calculated one from the Materials Project"}, "values": {"sites": {"K": {"Vzz_1e21_V_per_m2": 0.73, "asymmetry": 0.96, "isotope": "39K", "quadrupole_coupling_size_MHz": 1.07, "highest_NQR_line_MHz": 0.612}, "Pr": {"Vzz_1e21_V_per_m2": null}, "Br1": {"Vzz_1e21_V_per_m2": 8.54, "asymmetry": 0.04, "Vzz_axis": "along c (towards a neighbouring Pr)", "isotope": "79Br", "quadrupole_coupling_size_MHz": 63.8, "highest_NQR_line_MHz": 31.9}, "Br2": {"Vzz_1e21_V_per_m2": 6.49, "asymmetry": 0.11, "Vzz_axis": "towards a neighbouring Pr", "isotope": "79Br", "quadrupole_coupling_size_MHz": 48.5, "highest_NQR_line_MHz": 24.3}, "Br3": {"Vzz_1e21_V_per_m2": 7.55, "asymmetry": 0.98, "isotope": "79Br", "quadrupole_coupling_size_MHz": 56.4, "highest_NQR_line_MHz": 32.4}, "Br4": {"Vzz_1e21_V_per_m2": -7.65, "asymmetry": 0.79, "Vzz_axis": "at 85° to its shortest bond (to Pr)", "isotope": "79Br", "quadrupole_coupling_size_MHz": 57.1, "highest_NQR_line_MHz": 31.4}}}, "ground_state": {"method": "r²SCAN+rVV10", "program": "our DFT code", "energy_above_hull_meV_per_atom": 0, "magnetic_order_without_4f_moments": "none"}, "notes_on_the_results": {"notes": ["In 10²¹ V/m², Vzz comes out as −5.27 (asymmetry 0.97) at Pr. That isn't given as a value, since the 4f electrons are frozen as a round shell, which leaves out their own gradient.", "By Löwdin's projections, Br1's p orbital along the axis of Vzz holds 1.79 electrons, and the two across it 1.91 each on average; Br3's p orbital along the axis of Vzz holds 1.80 electrons, and the two across it 1.91 each on average; Br4's p orbital along the axis of Vzz holds 1.89 electrons, and the two across it 1.80 each on average. These counts move charge from anions to cations, so they compare only between sites with like neighbours, and to about 0.03 electron. In our tests an imbalance of under 0.2 electron followed the gradient poorly.", "Where the asymmetry is near 1, Vzz's sign and axis say little."]}, "run_times": {"this_property": ["Our DFT code, r²SCAN+rVV10 single point with electric field gradients (32 atoms, 36 k-points): 26 s on 16 vCPUs (AMD EPYC).", "Our DFT code, r²SCAN+rVV10 single point (32 atoms, 36 k-points): 36 s on 16 vCPUs (AMD EPYC).", "Together these used 17 vCPU-minutes."]}}